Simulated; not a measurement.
{"formula": "SrRh2Zn3", "space_group": "P6/mmm", "property": "plasma frequency and Fermi velocity", "method": {"name": "r²SCAN", "program": "The DFT code and BoltzTraP2 26.3.1", "known_error": "In our tests on 28 metals, its plasma frequencies missed the measured ones by 13% in the median and were mostly too high, most of all in the magnets Fe and FeSn, at 1.7 and 2.6 times the measured."}, "notes": ["BoltzTraP2 interpolated the bands from 952 irreducible k-points. The sums over the Fermi surface are at 300 K, without spin–orbit coupling. The plasma frequency is Drude's, unscreened. All electrons are taken to have one mean free path λ, which isn't calculated. Correlations that make electrons heavier are left out."], "values": {"plasma_frequency_eV": 2.85, "rms_fermi_velocity_1e5_m_per_s": 5.04, "resistivity_times_mean_free_path_1e-16_ohm_m2": 32.1, "lowest_plasma_frequency_eV": 2.54, "highest_plasma_frequency_eV": 3.39, "resistivity_times_mean_free_path_along_best_axis_1e-16_ohm_m2": 25.0, "resistivity_times_mean_free_path_along_worst_axis_1e-16_ohm_m2": 37.4}, "structure": {"cell": {"a": 5.599, "c": 3.935}, "sites": [["Sr", "1a", 0, 0, 0], ["Rh", "2c", "1/3", "2/3", 0], ["Zn", "3g", 0.5, 0, 0.5]], "relaxed_in": "r²SCAN", "starting_structure": "a calculated one from the Alexandria database"}, "ground_state": {"method": "r²SCAN", "program": "dft", "energy_above_hull_meV_per_atom": 0, "magnetic_order": "none"}, "notes_on_the_results": {"notes": ["The plasma frequency is 2.54 eV in the ab plane and 3.39 along c, with a root mean square of 2.85. On their own k-mesh, these sums have 0.22 states per eV and atom at the Fermi level.", "The resistivity times λ is 37.4 × 10⁻¹⁶ Ω m² in the ab plane and 25.0 along c, with a harmonic mean of 32.1."]}, "run_times": {"this_property": ["r²SCAN single point with band energies, 3 runs (6 atoms, 490 k-points): from 9 s (bands at 84 k-points) to 23 s (bands at 320 k-points) on 4 vCPUs (AMD EPYC), summing to 46 s.", "r²SCAN single point with band energies (6 atoms, 490 k-points, bands at 396 k-points): 9 s on 16 vCPUs (AMD EPYC).", "BoltzTraP2, band interpolation and Boltzmann transport, 4 runs (6 atoms, 4 bands): from 4 s (171 irreducible k-points) to 14 s (952 irreducible k-points) on 4 vCPUs (AMD EPYC), summing to 29 s.", "r²SCAN single point with band energies, 2 runs (6 atoms, 490 k-points, bands at 320 k-points): 20 to 22 s each on 4 vCPUs (AMD EPYC).", "r²SCAN single point with band energies (6 atoms, 490 k-points, bands at 952 k-points): 12 s on 16 vCPUs (AMD EPYC).", "Together these used 13 vCPU-minutes."]}}